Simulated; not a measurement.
{"formula": "Cu5Au6Sb", "space_group": "P2/m", "property": "Bader charges", "method": {"name": "r²SCAN, with Bader's analysis of the density", "program": "our DFT code", "known_error": "In our tests on over 100 crystals, our DFT code's and VASP's mean charges of an element differed by 0.01 e in the median, and by about 0.3 e at most, in perchlorates, where our DFT code's match a calculation with all the electrons."}, "notes": ["A Bader charge is not an oxidation state: in a salt it's usually smaller, and in an alloy it also counts how the atoms share the space.", "Our own script averages the atoms' charges, and gives any maximum of the density on a bond between two like atoms of a non-metal or metalloid to those atoms.", "Electrons between the atoms, as in an electride, count as an atom's unless the density has a maximum there.", "The values leave out spin–orbit coupling."], "values": {"mean_charges_e": {"Cu": 0.36, "Au": -0.39, "Sb": 0.51}, "mean_basin_volumes_Å3": {"Cu": 11.4, "Au": 18.8, "Sb": 18.7}}, "structure": {"cell": {"a": 4.175, "b": 7.151, "c": 6.569, "beta": 106.21}, "sites": [["Cu", "1a", 0, 0, 0], ["Cu", "2m", 0.3237, 0, 0.663], ["Cu", "2n", 0.323, 0.5, 0.6534], ["Au", "2j", 0.5, 0.2212, 0], ["Au", "4o", 0.1783, 0.2397, 0.3442], ["Sb", "1b", 0, 0.5, 0]], "relaxed_in": "r²SCAN", "starting_structure": "a calculated one from the Alexandria database"}, "ground_state": {"method": "r²SCAN", "program": "our DFT code", "energy_above_hull_meV_per_atom": 72, "magnetic_order": "none"}, "run_times": {"this_property": ["Our DFT code, r²SCAN single point with Bader charges (12 atoms, 480 k-points): 13 s on 16 vCPUs (AMD EPYC)."]}}